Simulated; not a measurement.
{"formula": "Bi2MgTiO6", "space_group": "P2_1/c", "property": "Bader charges", "method": {"name": "r²SCAN, with Bader's analysis of the density", "program": "our DFT code", "known_error": "In our tests on over 100 crystals, our DFT code's and VASP's mean charges of an element differed by 0.01 e in the median, and by about 0.3 e at most, in perchlorates, where our DFT code's match a calculation with all the electrons."}, "notes": ["A Bader charge is not an oxidation state: in a salt it's usually smaller, and in an alloy it also counts how the atoms share the space.", "Our own script averages the atoms' charges, and gives any maximum of the density on a bond between two like atoms of a non-metal or metalloid to those atoms.", "The values leave out spin–orbit coupling.", "The remaining notes are on the crystal's structure and ground state.", "With spin–orbit coupling a gap in r²SCAN is usually too narrow, so it needn't be nearer the real one than the gap without."], "structure": {"cell": {"a": 5.44, "b": 5.672, "c": 9.497, "beta": 124.65}, "sites": [["Bi", "4e", 0.2407, 0.0471, 0.7487], ["Mg", "2a", 0, 0, 0], ["Ti", "2d", 0.5, 0, 0.5], ["O", "4e", 0.1567, 0.1891, 0.4544], ["O", "4e", 0.2662, 0.7078, 0.4509], ["O", "4e", 0.3543, 0.0293, 0.2566]], "relaxed_in": "r²SCAN", "starting_structure": "a calculated one from the Alexandria database"}, "values": {"mean_charges_e": {"Bi": 1.96, "Mg": 1.76, "Ti": 2.32, "O": -1.34}, "mean_basin_volumes_Å3": {"Bi": 16.5, "Mg": 4.6, "Ti": 6.8, "O": 12.7}}, "ground_state": {"method": "r²SCAN", "program": "our DFT code", "energy_above_hull_meV_per_atom": 33, "magnetic_order": "none"}, "notes_on_the_results": {"notes": ["The remaining notes are on the crystal's structure and ground state.", "Another structure of this formula, one from the Materials Project in space group R3, lies 19 meV per atom below the crystal.", "Without spin–orbit coupling, a wide gap in r²SCAN of an oxide of Bi is typically within about 10% of the measured edge of absorption."]}, "run_times": {"this_property": ["Our DFT code, r²SCAN single point with Bader charges (20 atoms, 168 k-points): 12 s on 16 vCPUs (AMD EPYC)."]}}